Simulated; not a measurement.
{"formula": "TiCr2", "space_group": "Fd-3m", "property": "surface energy and work function", "of": {"face": "(1 0 0)", "terminations": ["Ti, with 2 Cr at 0.85 Å beneath it as cut", "2 Cr, with Ti at 0.85 Å beneath it as cut"]}, "method": {"name": "r²SCAN on a slab", "program": "dft", "known_error": "In our r²SCAN tests, work functions were 0.2 eV too low on average and up to 0.7 (37 faces of 16 crystals), and five elements' mean surface energies within 21% of measurement; compounds' are untested."}, "notes": ["The slab has no spin, so any moment that Cr would take up at the face is left out.", "The surface stress is rough: in our test on one face of a metal, it went from 0.8 to 1.9 N/m with the mesh and the thickness.", "The cut breaks 43.0 Ti–Cr (2.83 Å), 17.2 Cr–Cr (2.41 Å) and 8.6 Ti–Ti (2.95 Å) bonds per nm², for the two new faces together.", "The slab's two sides differ, so its energy and stress are their means, and any pair of numbers is in the order of the terminations.", "The slab is bare and stoichiometric. A learned potential (PET-OMat) chose its cut and starting positions, from which r²SCAN relaxed it, with its middle held. A reconstruction may have been missed, and no other thickness was tried.", "The remaining notes are on the crystal's structure and ground state.", "r²SCAN puts the magnetic metals Cr, Fe and Co too low in energy beside many of their compounds, so one that has been made can seem unstable, most of all where that element is among its competing phases."], "values": {"mean_surface_energy_J_per_m2": 3.36, "work_function_eV": [3.7, 3.77], "mean_tensile_surface_stress_averaged_over_directions_N_per_m": 2.5, "outer_atoms_move_out_from_slab_middle_A": [{"Ti": -0.17}, {"Cr": -0.07}]}, "structure": {"origin_choice": 2, "cell": {"a": 6.823}, "sites": [["Ti", "8a", 0.125, 0.125, 0.125], ["Cr", "16d", 0.5, 0.5, 0.5]], "relaxed_in": "r²SCAN", "starting_structure": "a calculated one from the Materials Project", "slab": {"atoms": 30, "thickness_A": 17.1, "surface_cell": {"a": 4.82, "b": 4.82, "gamma": 90.0}}}, "ground_state": {"method": "r²SCAN", "program": "dft", "energy_above_hull_meV_per_atom": 82, "magnetic_order": "none"}, "notes_on_the_results": {"notes": ["Relaxing forms new Cr–Cr bonds of 1.78 Å in place of severed ones.", "Another cut of this face gives 3.26 J/m²."]}, "run_times": {"this_property": ["The learned potential PET-OMat, first guess at the structure, which DFT may not use (6 atoms): 10 s on 4 vCPUs (Intel Xeon).", "The learned potential PET-OMat, screening and relaxations of candidate slabs, 3 runs (at most 112 atoms): from 44 s (1 face) to 4.2 min (7 faces) on 16 vCPUs (AMD EPYC), summing to 5.8 min.", "r²SCAN relaxation in a fixed cell, 6 runs (cell with vacuum): from 88 s (24 atoms, 64 k-points, 7 steps) to 39 min (60 atoms, 20 k-points, 12 steps) on 16 vCPUs (AMD EPYC), summing to 74 min.", "r²SCAN single point, 9 runs: from 45 s (24 atoms, 144 k-points, cell with vacuum) to 5.2 min (60 atoms, 72 k-points, cell with vacuum) on 16 vCPUs, summing to 22 min.", "r²SCAN single point, 3 runs (6 atoms): from 30 s (2,448 k-points) to 92 s (2,688 k-points) on 4 vCPUs (AMD EPYC), summing to 2.5 min.", "Together these used 27 vCPU-hours.", "These runs were for 6 cuts of its faces together."]}}